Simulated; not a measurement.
{"formula": "Mn4SnH2Si4B2O18", "space_group": "P-1", "property": "orbital make-up of the electronic states", "method": {"name": "r²SCAN+U (U = 1.7 eV on Mn), with Löwdin's projections of the states", "program": "our DFT code", "known_error": "In our tests on eleven compounds of Cr to Ni, VASP's U, which acts on other orbitals than our DFT code's, gave the d states 1 to 9 points more of the valence edge, in one made the lowest empty state another band's, and moved the d states' centre up by up to 0.4 eV and the anion's p down by up to 0.6 in the five where those were compared, while another choice of orbitals often changes a share by 10 to 60% of itself."}, "notes": ["Our DFT code projects the states on free atoms' orbitals, made orthogonal by Löwdin's method, and our own script averages over energy, so counts and shares are approximate.", "A shell's centre is the mean energy of the middle 80% of its filled states, over all its element's atoms, and its marks are the means around their 10% and 90% points. Its count includes its share of the bonds, so a formally empty shell has one too.", "What a shell has below the lowest energy that is counted, as in the 2s bands of N, O and F, is left out, so its count can be short.", "Energies are from the valence-band top, and states are counted down to −12 eV, or −17 for Sn 5s. A shell may have gaps between its marks, so its centre is a mean and needn't be a level. Weight in a distant band can pull a mark far out, and the centre too.", "The U lowers the filled states of the shell that it acts on and raises the empty ones, so these figures depend on its size.", "The shares of the highest filled and the lowest empty state are means over any states that are degenerate with them. Those within 0.3 eV can differ, since a flatter band nearby can outweigh that state.", "These states are calculated without spin–orbit coupling, which would split Sn 5p.", "The remaining notes are on the crystal's structure and ground state.", "In our tests on oxides of divalent Mn or Ni, the gap in r²SCAN with a U was mostly too narrow, by up to 1.8 eV.", "r²SCAN+U can choose the wrong magnetic order, or give one to a crystal that really has none."], "caution": "Some of these results are doubtful; see the notes after them.", "structure": {"cell": {"a": 6.99, "b": 7.37, "c": 7.678, "alpha": 78.27, "beta": 62.97, "gamma": 76.93}, "sites": [["Mn", "2i", 0.0415, 0.2878, 0.2638], ["Mn", "2i", 0.4547, 0.7234, 0.7357], ["Sn", "1a", 0, 0, 0], ["H", "2i", 0.3291, 0.9516, 0.3412], ["Si", "2i", 0.246, 0.6743, 0.2226], ["Si", "2i", 0.3168, 0.3269, 0.7572], ["B", "2i", 0.1795, 0.1239, 0.5686], ["O", "2i", 0.0239, 0.7472, 0.4101], ["O", "2i", 0.1464, 0.9571, 0.709], ["O", "2i", 0.1574, 0.2204, 0.963], ["O", "2i", 0.2495, 0.55, 0.734], ["O", "2i", 0.2507, 0.8052, 0.0223], ["O", "2i", 0.2824, 0.4552, 0.2065], ["O", "2i", 0.2815, 0.0839, 0.3606], ["O", "2i", 0.3332, 0.2291, 0.5765], ["O", "2i", 0.4354, 0.7254, 0.2639]], "relaxed_in": "r²SCAN+U (U = 1.7 eV on Mn)", "starting_structure": "a measured one from the Crystallography Open Database"}, "values": {"filled_shells": {"Mn 3d": {"electrons_per_atom": 5.2, "centre_eV": -1.97, "lower_mark_eV": -4.4, "upper_mark_eV": -0.2}, "Sn 5s": {"electrons_per_atom": 0.6, "centre_eV": -8.14, "lower_mark_eV": -9.0, "upper_mark_eV": -4.8}, "Sn 5p": {"electrons_per_atom": 0.9, "centre_eV": -5.64, "lower_mark_eV": -7.4, "upper_mark_eV": -3.0}, "H 1s": {"electrons_per_atom": 0.3, "centre_eV": -7.91, "lower_mark_eV": -9.9, "upper_mark_eV": -5.2}, "Si 3p": {"electrons_per_atom": 0.9, "centre_eV": -5.49, "lower_mark_eV": -8.1, "upper_mark_eV": -2.8}, "B 2p": {"electrons_per_atom": 1.0, "centre_eV": -6.63, "lower_mark_eV": -8.8, "upper_mark_eV": -4.2}, "O 2p": {"electrons_per_atom": 5.1, "centre_eV": -4.0, "lower_mark_eV": -7.6, "upper_mark_eV": -1.6}}, "shares_within_0.3_eV_of_the_valence_band_top_percent": {"Mn 3d": 56, "O 2p": 39, "Si 3p": 1, "the rest": 4}, "shares_within_0.3_eV_of_the_conduction_band_bottom_percent": {"Sn 5s": 18, "O 2p": 10, "Mn 3d": 4, "Si 3p": 2, "H 1s": 2, "B 2p": 1, "the rest": 63}, "shares_of_the_highest_filled_state_percent": {"Mn 3d": 54, "O 2p": 42, "Si 3p": 1, "the rest": 3}, "shares_of_the_lowest_empty_state_percent": {"Sn 5s": 16, "O 2p": 8, "Mn 3d": 4, "H 1s": 2, "Si 3p": 1, "the rest": 69}}, "ground_state": {"method": "r²SCAN+U", "program": "our DFT code", "energy_above_hull_meV_per_atom": 0, "magnetic_order": "ferrimagnetic"}, "notes_on_the_results": {"notes": ["The rest of the states lies in shells that aren't named, such as most elements' outer s, or in no orbital, as between the atoms. At the conduction-band bottom it is so large that the named shells are a poor description. Most metals' empty p shells aren't projected on, so their neighbours' counts and shares take in part of that weight.", "The remaining notes are on the crystal's structure and ground state.", "Its opposed Mn moments are equal, as in an antiferromagnet, and it counts as ferrimagnetic only because no symmetry relates their sites."]}, "run_times": {"this_property": ["Our DFT code, r²SCAN+U single point with density of states (31 atoms, 4×4×4 k-mesh, 576-point k-mesh for the density of states, spin-polarised): 3.4 min on 16 vCPUs (AMD EPYC)."]}}